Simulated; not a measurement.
{"formula": "ZrVPt6", "space_group": "P4/mmm", "property": "orbital make-up of the electronic states", "method": {"name": "r²SCAN, with Löwdin's projections of the states", "program": "our DFT code", "known_error": "In our tests on 61 crystals, our DFT code and VASP agreed within 0.05 eV on a centre and 1 point on a share nine times in ten, but another choice of orbitals often changes a share by 10 to 60% of itself, and typically moves a centre by 0.1 eV, or by 0.3 for an early metal's d and 0.7 for a metal's p."}, "notes": ["Our DFT code projects the states on free atoms' orbitals, made orthogonal by Löwdin's method, and our own script averages over energy, so counts and shares are approximate.", "A shell's centre is the mean energy of the middle 80% of its filled states, over all its element's atoms, and its marks are the means around their 10% and 90% points. Its count includes its share of the bonds, so a formally empty shell has one too.", "Energies are from the Fermi level, and states are counted down to −12 eV, or −17 for Zr 4d and V 3d. A shell may have gaps between its marks, so its centre is a mean and needn't be a level. Weight in a distant band can pull a mark far out, and the centre too.", "Densities of states are of both spins, and are converged to about 5%, except beside narrow peaks and in dips. Those at the Fermi level are averaged over about 0.1 eV, so beside a steep edge they take in its tail.", "The rest of the states lies in shells that aren't named, such as most elements' outer s, or in no orbital, as between the atoms. Most metals' empty p shells aren't projected on, so their neighbours' counts and shares take in part of that weight.", "These states are calculated without spin–orbit coupling, which would split Pt 5d.", "The remaining notes are on the crystal's structure and ground state.", "r²SCAN can give a metal moments that are too large, or that the real one lacks, and can choose the wrong order."], "structure": {"cell": {"a": 3.967, "c": 7.925}, "sites": [["Zr", "1a", 0, 0, 0], ["V", "1b", 0, 0, 0.5], ["Pt", "1c", 0.5, 0.5, 0], ["Pt", "1d", 0.5, 0.5, 0.5], ["Pt", "4i", 0, 0.5, 0.2562]], "relaxed_in": "r²SCAN", "starting_structure": "a calculated one from the Alexandria database"}, "values": {"filled_shells": {"Zr 4d": {"electrons_per_atom": 2.9, "centre_eV": -3.91, "lower_mark_eV": -6.5, "upper_mark_eV": -1.1}, "V 3d": {"electrons_per_atom": 3.7, "centre_eV": -2.14, "lower_mark_eV": -5.5, "upper_mark_eV": -0.3}, "Pt 5d": {"electrons_per_atom": 9.0, "centre_eV": -3.75, "lower_mark_eV": -6.0, "upper_mark_eV": -1.3}}, "states_at_the_fermi_level_per_eV_per_atom": 0.47, "mean_states_per_eV_per_atom_in_ranges_from_the_fermi_level": {"−1.5 to 0 eV": 0.76, "−0.3 to 0 eV": 0.71, "0 to 0.3 eV": 0.38, "0 to 1.5 eV": 0.61}, "shares_at_the_fermi_level_percent": {"Pt 5d": 66, "V 3d": 24, "Zr 4d": 3, "the rest": 7}, "states_at_the_fermi_level_per_eV_per_atom_of_its_element": {"Zr 4d": 0.13, "V 3d": 0.9, "Pt 5d": 0.41}}, "ground_state": {"method": "r²SCAN", "program": "our DFT code", "energy_above_hull_meV_per_atom": 21, "magnetic_order": "ferromagnetic"}, "notes_on_the_results": {"notes": ["Within 1.5 eV of the Fermi level the density of states, per eV and atom and averaged over about 0.1 eV, is highest (1.30) at the upper end of that range. Within 1.5 eV of the Fermi level it is lowest (0.28) at +0.30 eV."]}, "run_times": {"this_property": ["Our DFT code, r²SCAN single point with density of states, 2 runs (8 atoms, 2,601-point k-mesh for the density of states, spin-polarised): 33 s (1,372 k-points) and 44 s (405 k-points) on 16 vCPUs (AMD EPYC)."]}}